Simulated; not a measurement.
{"material": "Pm-3m YAg(100) on Cmcm ZrSi₂(010)", "family": "joints between two conductors", "design": {"substrate": "ZrSi2", "film": "YAg", "fit": 1}, "method": "One abrupt interface between two stoichiometric slabs in vacuum, at 0 K, with the film strained to the substrate. Indices are on the axes of each space group's standard setting. Each crystal was relaxed beforehand in r²SCAN+rVV10 in VASP. The learned potential PET-MAD ranked its faces and endings, and with D3 chose the arrangement, and but for magnetic metals and some other magnets set the film's thinning and inner displacements and each slab's far face, which DFT holds as they are. r²SCAN+rVV10 in our DFT code (PAW, 480 eV, dipole correction) relaxed up to 6 Å on each side of the interface, and the same atoms of each slab alone, for up to three pairs of endings. The values are those of the pair with the highest work of separation less the cost of its two cuts, which is the potential's less what the bare slabs gain in DFT.", "check_against_measurements": {"summary": "The works were compared with published values for 30 pairs. The 6 pairs of solid elements, whose values rest on estimated surface energies, were 0.27 J/m² off (root mean square), but the 24 of a metal on a carbide, nitride or boride, mostly measured as liquid drops and then raised by 28% (the median by which the solid metals' calculated surface energies exceed their liquids' measured surface tensions), were 1.3 J/m² too high on average, and their differences hardly beat predicting none (1.15 against 1.26 J/m²). The work functions of 41 faces, nearly all of elements, were 0.31 eV off, and 0.11 eV too low on average. Works between other compounds, and the distance, are unchecked. About a fifth of the library was added after this comparison: most of its magnets, ordered alloys and semimetals, every crystal of over 24 atoms, and those with Pr, Nd or a noble gas.", "properties": {"work of separation": {"bar": "missed, with an error in a change of 1.18 J/m², against a bar of 0.45 and 1.44 for predicting no change", "least_change_taken_as_resolved": "1.45 J/m²"}, "contact potential": {"bar": "missed, with an error in a change of 0.41 eV, against a bar of 0.30 and 0.82 for predicting no change", "least_change_taken_as_resolved": "0.45 eV"}}}, "warnings": ["Nothing tests how far the two crystals would react in time, or whether this interface could be grown. Other faces, endings or oxygen contents can give very different values."], "substrate": {"formula": "ZrSi2", "space_group": "Cmcm", "lattice_lengths_A": [3.682, 14.811, 3.664], "face": "(010)", "cells_in_the_ending": 1, "outer_planes_before_relaxing": "Si₂, Zr at 2.1 Å, Si at 2.9 Å", "on_the_relaxed_bare_face": "each element's outermost atom lies at a depth of 0.0 Å for Si and 2.3 Å for Zr", "bare_work_function_eV": 5.44}, "film": {"formula": "YAg", "space_group": "Pm-3m", "lattice_lengths_A": [3.61, 3.61, 3.61], "face": "(100)", "cells_in_the_ending": 1, "outer_planes_before_relaxing": "Y, Ag at 1.8 Å", "on_the_relaxed_bare_face": "each element's outermost atom lies at a depth of 0.0 Å for Y and 1.6 Å for Ag", "note": "The lattice lengths are the unstrained crystal's, and the bare levels the strained film's.", "bare_work_function_eV": 3.26}, "fit": "1 cell of YAg(100) on 1 of ZrSi₂(010), with [001] along [001], in 13.5 Å² and 20 atoms; the film is strained by +2.0% and +1.5% in the plane and −1.9% along its normal", "values": {"work_of_separation_J_per_m2": 4.1, "shortest_distance_across_A": 2.93, "contact_potential_eV": -2.18}, "standard_errors": {}, "definitions": {"work_of_separation_J_per_m2": "The energy to part the interface into two relaxed slabs, with the film still strained.", "shortest_distance_across_A": "The shortest distance between an atom of the substrate and one of the film.", "contact_potential_eV": "The film's work function less the substrate's, on the bare faces that join."}, "search": ["the learned potential PET-MAD, with D3's dispersion, relaxed 48 placings of 6 pairs of endings, and has a work of separation of 3.90 J/m² for this one", "ZrSi₂ ends, before relaxing and in one cell of its face, in Si₂, Zr at 2.1 Å, Si at 2.9 Å", "YAg ends, before relaxing and in one cell of its face, in Y, Ag at 1.8 Å"], "other_endings": ["in the same DFT with ZrSi₂ ending in Zr, Si at 0.8 Å, Si at 2.3 Å, which ranks 0.82 J/m² behind: contact potential −0.09 eV and work of separation 3.31 J/m², with a bare work function of 3.36 eV for ZrSi₂ and Y–Si nearest across (its joined cell's furthest atom, of Si, moved 0.11 Å)", "in the same DFT with ZrSi₂ ending in Si, Zr at 0.8 Å, Si₂ at 2.9 Å, which ranks 0.99 J/m² behind: contact potential −0.94 eV and work of separation 2.98 J/m², with a bare work function of 4.20 eV for ZrSi₂ and Y–Zr nearest across (its joined cell's furthest atom, of Si, moved 0.54 Å)"], "bonding": "shortest distance across 2.93 Å (Y–Si, the film's atom first); contacts within 1.17 times their covalent radii and 0.7 Å of both atoms' shortest: Y–Si 29.7 per nm² at 2.93 Å", "structure": {"cell_A": [[3.664, 0.0, 0.0], [0.0, 3.682, 0.0], [0.0, 0.0, 40.32]], "symbols": "Zr Si Si Zr Si Si Zr Si Si Zr Si Si Ag Y Ag Y Ag Y Ag Y", "substrate_atoms": 12, "positions_from_the_learned_potential_A": [[2.74, 3.68, 6.61], [0.91, 1.84, 6.95], [2.75, 1.84, 8.64], [0.91, 3.68, 9.54], [0.92, 1.84, 11.65], [2.75, 0.0, 11.66], [2.75, 1.84, 13.79], [0.92, 0.0, 14.59], [2.75, 0.0, 16.14], [0.92, 1.84, 16.89], [0.92, 0.0, 19.05], [2.75, 1.84, 19.06], [0.89, 1.85, 33.71], [2.72, 0.0, 32.06], [0.89, 1.85, 30.26], [2.72, 0.0, 28.51], [0.89, 1.85, 26.74], [2.72, 3.68, 24.98], [0.9, 1.84, 23.26], [2.75, 3.68, 21.36]], "relaxed_positions_A": [[2.74, 3.68, 6.61], [0.91, 1.84, 6.95], [2.75, 1.84, 8.64], [0.91, 3.68, 9.54], [0.92, 1.84, 11.65], [2.75, 0.0, 11.66], [2.75, 1.84, 13.79], [0.92, 0.0, 14.59], [2.75, -0.0, 16.12], [0.92, 1.84, 16.89], [0.92, -0.0, 19.07], [2.75, 1.84, 19.09], [0.9, 1.84, 33.69], [2.73, 0.0, 32.04], [0.9, 1.85, 30.25], [2.73, 0.0, 28.5], [0.9, 1.84, 26.73], [2.73, 3.68, 24.97], [0.9, 1.84, 23.35], [2.75, 3.68, 21.36]], "largest_force_eV_per_A": 0.032}, "run_times": ["structure search with the learned potential PET-MAD and D3 (20 atoms): 76 s on 16 vCPUs (Intel Xeon).", "r²SCAN+rVV10 relaxation of a slab in our DFT code, 7 runs (8 to 20 atoms): 25 to 61 s each on 16 vCPUs (AMD EPYC, Intel Xeon).", "r²SCAN+rVV10 single point of a slab in our DFT code, 7 runs (8 to 20 atoms): 7 to 48 s each on 16 vCPUs (AMD EPYC, Intel Xeon)."]}